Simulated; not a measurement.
{"property": "core-level binding energies and their shifts (XPS)", "surface": "bare bixbyite Y₂O₃(111)", "species": "Hacac (acetylacetone (enol)), after a reaction on the surface. It is split into C5H7O2 (bonded to the surface's Y) and H (bonded to the surface's O). Within the adsorbate 1 O–H bond opened.", "structure_from": "r²SCAN+rVV10 in our DFT code relaxed it, after a search with a learned potential. That search was for the whole adsorbate and met this product on the way, so other products may lie lower, and the barrier to it wasn't calculated. In that functional it lies at -3.44 eV from the clean slab and the free adsorbate.", "series": ["Core levels of the products of the adsorption of Hacac on bare oxides, changing the oxide", "Core levels of the products of the adsorption of Hacac on bixbyite Y₂O₃(111), changing how the surface is ended"], "slab": "The slab was cut from the bulk crystal, with 3 trilayers, of which the lowest is held. Its back is bare and relaxed. Here its cell has 74 O, 48 Y, 5 C and 8 H in all, on 1.94 nm², which makes 0.52 of the added species per nm².", "definition": "A binding energy is the energy that takes one electron out of that atom's core shell, with the other electrons relaxed and the nuclei held, as in the main line of an X-ray photoelectron spectrum (XPS). It counts from the clean face's vacuum level, with the substrate's own lines held where they are on the clean face, as spectra are aligned in practice. A measured spectrum counts from the sample's Fermi level, and so lies several eV lower, so it's the distances between the lines here, the substrate's included, that compare with one. A shift is this line less the other, so that a positive one is a higher binding energy. Its initial-state part is the change in the depth of the shell's Kohn–Sham level without a hole, and its final-state part is the rest, which is negative where the hole is better screened. Satellites, multiplets and vibrations are left out.", "method": "Plane-wave PAW DFT in VASP 6.6.1, in r²SCAN, HSE06 and PBEsol, all on that one structure, with a cutoff of 450 eV, real-space projectors, Gaussian smearing of 0.05 eV, the Γ point, and the Coulomb kernel cut off across the vacuum. The PAW files are O, Y_sv, C and H. Each energy is the difference of two self-consistent total energies, with and without the hole (ΔSCF). The hole is spherical and has no spin, and the rest of the core is frozen. The runs have no spin. The electron leaves the slab. Our own classical correction turns the thin slab, with a hole in every cell, into a thick solid with one hole. It treats the hole as a charge in a layered dielectric (after Komsa and Pasquarello, Phys. Rev. Lett. 110, 095505, 2013), whose permittivity is the slab's own answer to a field in r²SCAN. With a hole the bands' fillings are held, with few or no empty bands, so VASP's warnings of too few bands and of their order are expected. The energy is minimised until a step gains under 3 meV, or for at most 16 steps (twice, if those still gain over 30), in PBEsol from the ground state's orbitals, and then in each other functional from the last one's. That aims at the state which grows out of the ground state, though where the hole pulls an empty level down, electrons can drift into it. Charges are Bader's, from critic2, and count the hole's own. They're only a rough guide to a shift, since a hole makes its atom's basin swell, and the border between two atoms of one element moves easily. So a species' gain of Bader electrons overstates what the hole draws from the slab, most of all where its atom is bonded to the surface. A bond here is a distance within about 0.4 Å of the sum of two covalent radii.", "scale": "The calculation gives only differences, so each functional is made to match one measured line of each element, which no shift depends on: O 1s at 539.9 eV in H2O gas (as given by Ozaki et al., 2016); C 1s at 290.84 eV in CH4 gas (as given by Wang and Chong, 2025); Y 3d5/2 at 155.8 eV from the Fermi level in yttrium (as given by the X-Ray Data Booklet), with HSE06 made to match r²SCAN on YCp3 gas instead. ", "known_errors": "Our lab check was on OH, water and small molecules on oxides, half of them on TiO₂. r²SCAN missed 14 measured shifts between two lines of one element in one sample by 0.30 eV on average, or 11% of their mean size (HSE06 by 0.31 eV and PBEsol by 0.29 eV), and by 1.1 at most, and had the right sign in 14 of the 14 of 0.2 eV or more. It missed 4 distances between lines of unlike elements by 0.34 eV on average, or 0.16% (HSE06 by 0.26 eV and PBEsol by 0.53 eV), and by 0.5 at most. That met our own marks. It had no case like this one, with such a species on this sort of substrate, so these values' errors may be larger. A transition metal's own line in a compound is less sure: r²SCAN missed 6 measured shifts of Ti, Cr, Fe and Co between gases by 0.45 eV on average, or 18% (HSE06 by 0.30 eV). The scale of Y is set in a metallic crystal, and carries over to other materials less well. On such scales r²SCAN's binding energies of gases were off from measurements by -0.1 to +0.1 eV for Sn, -1.2 to -0.3 eV for Ti, -1.1 to -0.3 eV for Cr, +0.3 to +0.4 eV for Fe and +0.2 to +0.9 eV for Co (at most 0.3%), and no other element was tested. A distance between such a line and another element's has that error too, and shifts between like compounds should be surer. On the molecules by which we chose the PAW files, r²SCAN's shifts differed on average from those of all-electron PySCF, whose whole core relaxes, by 0.03 eV for O (2%; 8 molecules; 0.05 eV in the final-state part alone), 0.05 eV for C (1%; 10 molecules; 0.03 eV in the final-state part alone) and 0.01 eV for Y (1%; 3 molecules; 0.03 eV in the final-state part alone). In tests on a few insulators and semiconductors, a line moved by 0.03 eV on average and 0.16 at most with the holes twice as far apart, at the same coverage (21 holes, in PBEsol); by 0.03 eV on average and 0.10 at most with a thicker slab (9 holes, in PBEsol); by 0.01 eV on average and 0.08 at most with a finer k-mesh (15 holes, in PBEsol); by 0.03 eV on average and 0.13 at most with a cutoff of 600 eV and exact projectors (9 holes, in r²SCAN). Between our thin slabs of one compound, the distance of the substrate's own lines from each other varies by up to about 0.4 eV (0.7 in SrTiO₃). No shift of a surface species from a free molecule was checked against measurements, and such a one also has the error of the face's vacuum level. The lines are for this coverage, and include the field of the species in the other cells. In three PBEsol tests outside metals, a quarter of the coverage moved a line by 0.14 to 0.37 eV, or 14 to 27% of the species' change to the vacuum level. A line also depends on its structure: bonds 0.02 Å shorter moved one molecule's Hf 4f by 0.22 eV.", "substrate": {"about": "Its own lines are of a hole on one atom near the clean slab's middle, which is only 4 Å under its outermost atoms, moved by their initial-state shifts to the mean of that element's atoms there.", "binding_energy_eV": {"Y 3d5/2": {"r²SCAN": 160.76, "HSE06": 160.86, "PBEsol": 160.67}, "O 1s": {"r²SCAN": 533.81, "HSE06": 533.75, "PBEsol": 534.05}}, "standard_deviation_of_those_atoms'_levels_in_r²SCAN_eV": {"Y": 0.09, "O": 0.18}, "electronic_permittivity_in_the_slab's_middle_in_r²SCAN": 3.9, "change_of_the_vacuum_level_from_the_clean_face's_in_r²SCAN_eV": -0.48}, "lines": [{"line": "O 1s", "atom": "O1", "which_is": "O in C5H7O2, bonded to C, and to 2 Y of the surface", "atoms_like_it_with_itself": 1, "bond_lengths_ang": {"C": [1.28], "surface Y": [2.52, 2.57]}, "height_over_the_clean_face's_outermost_heavy_atom_ang": 0.6, "binding_energy_eV": {"r²SCAN": 536.61, "HSE06": 536.54, "PBEsol": 536.64}, "shifts": [{"from": "the substrate's own line", "eV": {"r²SCAN": 2.8, "HSE06": 2.79, "PBEsol": 2.6}, "initial-state_part_in_r²SCAN_eV": 2.07, "final-state_part_in_r²SCAN_eV": 0.73}, {"from": "free Hacac's O bonded to C", "eV": {"r²SCAN": -0.61, "HSE06": -0.64, "PBEsol": -0.69}, "initial-state_part_in_r²SCAN_eV": 0.76, "final-state_part_in_r²SCAN_eV": -1.37}], "in_r²SCAN": {"bader_charge_without_and_with_the_hole_e": [-1.28, -0.76], "species'_gain_of_bader_electrons_with_the_hole": 0.17, "correction_for_the_hole's_images_already_included_eV": 1.83}}, {"line": "C 1s", "atom": "C2", "which_is": "C in C5H7O2, bonded to O and 2 C", "atoms_like_it_with_itself": 2, "bond_lengths_ang": {"O": [1.28], "C": [1.4, 1.51]}, "height_over_the_clean_face's_outermost_heavy_atom_ang": 1.5, "doubt": "Its energy was slow to settle, probably as electrons drifted into a level that the hole pulls down. So every functional's value may include some or all of that transfer, and a measured line may be split, or lie higher. ", "binding_energy_eV": {"r²SCAN": 291.99, "HSE06": 292.24, "PBEsol": 291.91}, "shifts": [{"from": "free Hacac's C bonded to O and 2 C (the mean of 2 such atoms, at 292.87 eV in r²SCAN)", "eV": {"r²SCAN": -0.88, "HSE06": -0.8, "PBEsol": -0.94}, "initial-state_part_in_r²SCAN_eV": 0.55, "final-state_part_in_r²SCAN_eV": -1.43}], "in_r²SCAN": {"bader_charge_without_and_with_the_hole_e": [0.7, -0.43], "species'_gain_of_bader_electrons_with_the_hole": 0.28, "range_of_the_like_atoms'_initial-state_shifts_from_this_one_eV": [0.0, 0.09], "correction_for_the_hole's_images_already_included_eV": 1.84}}, {"line": "O 1s", "atom": "O3", "which_is": "O in C5H7O2, bonded to C, and to Y of the surface", "atoms_like_it_with_itself": 1, "bond_lengths_ang": {"C": [1.26], "surface Y": [2.42]}, "height_over_the_clean_face's_outermost_heavy_atom_ang": 0.7, "binding_energy_eV": {"r²SCAN": 536.61, "HSE06": 536.57, "PBEsol": 536.62}, "shifts": [{"from": "the substrate's own line", "eV": {"r²SCAN": 2.8, "HSE06": 2.82, "PBEsol": 2.58}, "initial-state_part_in_r²SCAN_eV": 2.05, "final-state_part_in_r²SCAN_eV": 0.75}, {"from": "free Hacac's O bonded to C", "eV": {"r²SCAN": -0.61, "HSE06": -0.62, "PBEsol": -0.71}, "initial-state_part_in_r²SCAN_eV": 0.74, "final-state_part_in_r²SCAN_eV": -1.35}], "in_r²SCAN": {"bader_charge_without_and_with_the_hole_e": [-1.26, -0.75], "species'_gain_of_bader_electrons_with_the_hole": 0.16, "correction_for_the_hole's_images_already_included_eV": 1.84}}, {"line": "C 1s", "atom": "C4", "which_is": "C in C5H7O2, bonded to H and 2 C", "atoms_like_it_with_itself": 1, "bond_lengths_ang": {"H": [1.08], "C": [1.4, 1.42]}, "height_over_the_clean_face's_outermost_heavy_atom_ang": 1.9, "binding_energy_eV": {"r²SCAN": 289.38, "HSE06": 289.4, "PBEsol": 289.42}, "shifts": [{"from": "free Hacac's C bonded to H and 2 C", "eV": {"r²SCAN": -0.76, "HSE06": -0.76, "PBEsol": -0.82}, "initial-state_part_in_r²SCAN_eV": 0.47, "final-state_part_in_r²SCAN_eV": -1.23}], "in_r²SCAN": {"bader_charge_without_and_with_the_hole_e": [0.03, -1.26], "species'_gain_of_bader_electrons_with_the_hole": 0.15, "correction_for_the_hole's_images_already_included_eV": 1.9}}, {"line": "C 1s", "atom": "C5", "which_is": "C in C5H7O2, bonded to 3 H and C", "atoms_like_it_with_itself": 2, "bond_lengths_ang": {"H": [1.09, 1.09, 1.1], "C": [1.51]}, "height_over_the_clean_face's_outermost_heavy_atom_ang": 2.2, "binding_energy_eV": {"r²SCAN": 290.4, "HSE06": 290.46, "PBEsol": 290.32}, "shifts": [{"from": "free Hacac's C bonded to 3 H and C (the mean of 2 such atoms, at 291.05 eV in r²SCAN, which lie from 290.88 to 291.21)", "eV": {"r²SCAN": -0.65, "HSE06": -0.63, "PBEsol": -0.72}, "initial-state_part_in_r²SCAN_eV": 0.54, "final-state_part_in_r²SCAN_eV": -1.19}], "in_r²SCAN": {"bader_charge_without_and_with_the_hole_e": [-0.05, -1.13], "species'_gain_of_bader_electrons_with_the_hole": 0.13, "correction_for_the_hole's_images_already_included_eV": 1.95}}, {"line": "Y 3d5/2", "atom": "Y6", "which_is": "surface Y bonded to 5 O, and to 2 O of the species", "atoms_like_it_with_itself": 1, "bond_lengths_ang": {"O": [2.23, 2.27, 2.32, 2.33, 2.38], "species O": [2.42, 2.57]}, "height_over_the_clean_face's_outermost_heavy_atom_ang": -1.1, "binding_energy_eV": {"r²SCAN": 161.1, "HSE06": 161.22, "PBEsol": 160.99}, "shifts": [{"from": "the substrate's own line", "eV": {"r²SCAN": 0.35, "HSE06": 0.36, "PBEsol": 0.31}, "initial-state_part_in_r²SCAN_eV": 0.26, "final-state_part_in_r²SCAN_eV": 0.09}], "in_r²SCAN": {"bader_charge_without_and_with_the_hole_e": [2.24, 2.56], "correction_for_the_hole's_images_already_included_eV": 1.63}}, {"line": "O 1s", "atom": "O7", "which_is": "surface O bonded to H and 3 Y", "atoms_like_it_with_itself": 1, "bond_lengths_ang": {"H": [0.96], "Y": [2.39, 2.41, 2.41]}, "height_over_the_clean_face's_outermost_heavy_atom_ang": 0.2, "binding_energy_eV": {"r²SCAN": 536.52, "HSE06": 536.48, "PBEsol": 536.55}, "shifts": [{"from": "the substrate's own line", "eV": {"r²SCAN": 2.71, "HSE06": 2.73, "PBEsol": 2.5}, "initial-state_part_in_r²SCAN_eV": 1.34, "final-state_part_in_r²SCAN_eV": 1.37}], "in_r²SCAN": {"bader_charge_without_and_with_the_hole_e": [-1.41, -0.88], "correction_for_the_hole's_images_already_included_eV": 1.72}}, {"line": "Y 3d5/2", "atom": "Y8", "which_is": "surface Y bonded to 5 O, and to O of the species", "atoms_like_it_with_itself": 1, "bond_lengths_ang": {"O": [2.2, 2.22, 2.23, 2.23, 2.41], "species O": [2.52]}, "height_over_the_clean_face's_outermost_heavy_atom_ang": -0.8, "binding_energy_eV": {"r²SCAN": 161.11, "HSE06": 161.24, "PBEsol": 161.0}, "shifts": [{"from": "the substrate's own line", "eV": {"r²SCAN": 0.35, "HSE06": 0.37, "PBEsol": 0.33}, "initial-state_part_in_r²SCAN_eV": 0.24, "final-state_part_in_r²SCAN_eV": 0.11}], "in_r²SCAN": {"bader_charge_without_and_with_the_hole_e": [2.22, 2.54], "correction_for_the_hole's_images_already_included_eV": 1.64}}], "agreement_of_the_functionals": {"shifts_whose_sign_they_agree_on": 10, "shifts_whose_sign_they_disagree_on": 0, "their_mean_span": "0.12 eV, or 10% of the shifts' mean size"}, "clean_face's_top_atoms'_binding_energies_in_r²SCAN_eV": ["O bonded to 3 Y, 0.3 Å deep: 533.09", "Y bonded to 6 O, 1.0 Å deep: 160.40", "Y bonded to 5 O, 0.8 Å deep: 160.79", "O bonded to 4 Y, 1.6 Å deep: 533.54"], "structure": {"about": "In Å, with z along the outward normal. The atoms with lines are numbered, and the rest of the species and the slab's nearest atoms follow.", "cell_ang": [[14.966, 0.0, 0.0], [-7.483, 12.961, 0.0], [0.0, 0.0, 22.0]], "atoms": ["O1 0.00 0.00 0.00", "C2 0.74 0.44 0.95", "O3 -1.00 2.78 0.17", "C4 0.83 1.78 1.34", "C5 1.57 -0.58 1.69", "Y6 -1.54 1.26 -1.63", "O7 -1.37 -2.97 -0.36", "Y8 0.59 -2.01 -1.40", "C 0.37 4.21 1.49", "C 0.00 2.85 0.94", "H -0.33 4.97 1.13", "H 1.40 4.46 1.19", "H 0.36 4.22 2.58", "H 1.58 2.01 2.08", "H 1.99 -1.33 1.01", "H 2.37 -0.13 2.27", "H 0.91 -1.12 2.37", "H -1.55 -2.94 0.59", "O 2.10 -0.66 -2.24", "O -1.04 -0.88 -2.39", "O 0.32 -3.89 -2.57", "O -3.37 0.13 -1.04", "O 2.49 -3.04 -0.83", "O 0.43 2.28 -2.11", "O -1.60 1.48 -3.94", "O -3.31 2.82 -1.94", "Y -1.31 -5.10 -1.43", "Y -3.02 -1.87 -1.72", "O 2.68 3.59 -1.01", "O -3.04 -4.06 -2.64", "Y 0.83 4.47 -1.82", "Y 4.10 -1.67 -1.39", "O -1.01 5.74 -1.95", "Y 2.50 1.50 -1.58", "Y 2.18 -5.14 -1.58", "Y -5.06 1.35 -1.62", "Y -1.33 -0.67 -4.57", "O -3.12 -6.04 -0.59", "Y 0.51 2.20 -4.39", "O -4.90 -2.70 -0.89"]}, "run_times": ["the ground state of a slab in VASP, in PBEsol and then r²SCAN and then HSE06, with its answer to a field (135 atoms): 4,218 s on 16 vCPUs (AMD EPYC).", "a core hole of a slab in VASP, in PBEsol and then r²SCAN and then HSE06, 8 runs (135 atoms): 2,070 to 3,955 s each on 16 vCPUs (AMD EPYC, Intel Xeon)."]}